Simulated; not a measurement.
{"formula": "Hf7ZrO16", "space_group": "P1", "property": "point defect", "of": {"defect": "O vacancy", "site": ["O", "1a", 0.1861, 0.5481, 0.398]}, "method": {"name": "HSE06 supercell at one k-point, with the atoms held where r²SCAN left them after a search in PBEsol, and corrected for its size", "program": "VASP 6.6.1, with our DFT code for the band gap and the permittivities, and pydefect 0.10.1 for the correction", "known_error": "Seven anion vacancies' levels were 0.5 eV from measured ones on average."}, "notes": ["Charges from +2 to −4 were calculated, in a supercell of 96 atoms whose images lie 10.1 Å apart. There, at one mean-value k-point, away from Γ, VASP relaxed 18 defect structures with PBEsol, and then, with r²SCAN, the best at each charge that the defect held. A relaxation stops, often at its first step in the second functional, once it is predicted to gain under 4 meV more in the first or 8 meV in the second, and that gain is counted. One that runs out of steps may have up to 50 meV left. The size correction (after Kumagai and Oba) uses a static permittivity of 20 to 24 by axis. Of three sites it is on the one that is lowest at a charge of +2, by 0.08 and 0.15 eV in PBEsol. Its other charges were started only there, and on another site its levels may differ. Of the 16 sites that O has, only three were calculated.", "The remaining notes are on the crystal's structure and ground state.", "The gap in r²SCAN is typically 20 to 30% too narrow, by our tests."], "caution": "Some of these results are doubtful; see the notes after them.", "structure": {"cell": {"a": 7.137, "b": 7.146, "c": 7.276, "alpha": 119.25, "beta": 119.16, "gamma": 90.33}, "sites": [["Hf", "1a", 0, 0, 0], ["Hf", "1a", 0.0167, 0.0165, 0.4999], ["Hf", "1a", 0.0326, 0.5323, 0.5653], ["Hf", "1a", 0.0493, 0.5493, 0.065], ["Hf", "1a", 0.4997, 0.4991, 0.0001], ["Hf", "1a", 0.5324, 0.0313, 0.5646], ["Hf", "1a", 0.5497, 0.0486, 0.0646], ["Zr", "1a", 0.5174, 0.5161, 0.5013], ["O", "1a", 0.0004, 0.8604, 0.6645], ["O", "1a", 0.1216, 0.3709, 0.7642], ["O", "1a", 0.1782, 0.928, 0.3012], ["O", "1a", 0.1861, 0.5481, 0.398], ["O", "1a", 0.3207, 0.1787, 0.1639], ["O", "1a", 0.3693, 0.7268, 0.8975], ["O", "1a", 0.389, 0.1384, 0.8005], ["O", "1a", 0.4096, 0.6602, 0.2634], ["O", "1a", 0.5011, 0.359, 0.6654], ["O", "1a", 0.6224, 0.8726, 0.7653], ["O", "1a", 0.6784, 0.4272, 0.2992], ["O", "1a", 0.6877, 0.0481, 0.3991], ["O", "1a", 0.8202, 0.6811, 0.1643], ["O", "1a", 0.8688, 0.2279, 0.8988], ["O", "1a", 0.8918, 0.6402, 0.802], ["O", "1a", 0.9104, 0.1598, 0.2646]], "relaxed_in": "r²SCAN", "starting_structure": "an ordered model of a disordered alloy, made by putting other elements into a structure from the Materials Project or the Crystallography Open Database and relaxing it with the learned potential PET-OMat"}, "values": {"host_band_gap_eV": 5.91, "stable_charges": null, "transition_levels": [{"charges": "+2/+1", "above_valence_band_eV": 3.63, "below_conduction_band_eV": 2.27}, {"charges": "+1/0", "above_valence_band_eV": 4.11, "below_conduction_band_eV": 1.8}, {"charges": "0/-2", "above_valence_band_eV": null, "below_conduction_band_eV": null}]}, "ground_state": {"method": "r²SCAN", "program": "our DFT code", "energy_above_hull_meV_per_atom": 20, "magnetic_order": "none"}, "notes_on_the_results": {"notes": ["VASP then ran HSE06 on seven of the defect's structures and on the perfect cell, with the atoms held. Those are the states that were stable in r²SCAN or might become so, and the hybrid hasn't tested any other charge. The valence-band top is the perfect cell's highest level, moved by r²SCAN's step from its k-point to the true top, and the gap of 5.9 eV is HSE06's by our DFT code. These values leave out spin–orbit coupling, which narrows the ground state's gap by 0.04 eV.", "The study in r²SCAN has these doubts. At a charge of −2, but for the move of the conduction-band bottom to HSE06's, electrons are bound hardly more deeply than in the perfect crystal, if at all, and may lie on the host. So that charge isn't counted. A charge more negative than −2 would be unusual for this defect, and isn't counted. Its last electrons may be trapped on the host's atoms beside it. Whether a charge more negative than 0 is stable isn't known, since that turns on an energy that this method can't give. The hybrid ran only on its structures, so a level beside a charge of −2 and −3 isn't settled here either.", "As the Fermi level rises through the gap, the defect's charge seems to go from +2 to +1, then 0, then −2, then −3, then −4. (+2/+1) lies 3.63 eV above the valence-band top and 2.27 eV below the conduction-band bottom. (+1/0) lies 4.11 eV above the valence-band top and 1.80 eV below the conduction-band bottom. (0/−2) isn't settled, and came out 5.15 eV above the valence-band top and 0.75 eV below the conduction-band bottom. It takes more than one electron at once (negative U), and there the charge −1 lies 0.14 eV higher. (−2/−3) isn't settled, and came out 5.24 eV above the valence-band top and 0.66 eV below the conduction-band bottom. (−3/−4) isn't settled, and came out 5.36 eV above the valence-band top and 0.55 eV below the conduction-band bottom.", "Counting from the valence-band top, the study from r²SCAN's energies, in the same gap, has (+2/+1) at 3.53 eV; (+1/0) at 4.05 eV; (0/−2) at 5.05 eV; (−2/−3) at 5.12 eV; (−3/−4) at 5.29 eV. Not all of that study's levels are settled.", "At a charge of +2, its 2 nearest Hf (at first 2.03 to 2.13 Å away) move about 0.25 Å outwards, and its nearest Zr (at first 2.16 Å away) moves about 0.2 Å outwards. At a charge of +1, with one unpaired electron and 69% of the atoms' spin on two Hf and one Zr, its 2 nearest Hf (at first 2.03 to 2.13 Å away) move about 0.1 Å outwards, and its nearest Zr (at first 2.16 Å away) moves about 0.1 Å outwards. At a charge of 0, its 2 nearest Hf (at first 2.03 to 2.13 Å away) move by under 0.05 Å on average, and its nearest Zr (at first 2.16 Å away) moves by under 0.05 Å on average. At a charge of −2, its 2 nearest Hf (at first 2.03 to 2.13 Å away) move about 0.1 Å inwards, and its nearest Zr (at first 2.16 Å away) moves about 0.45 Å inwards. At a charge of −3, with one unpaired electron and 54% of the atoms' spin on one Zr, its 2 nearest Hf (at first 2.03 to 2.13 Å away) move about 0.15 Å inwards, and its nearest Zr (at first 2.16 Å away) moves about 0.55 Å inwards.", "HSE06 often makes so wide a gap too narrow, by a few tenths of an eV or, in the widest, by over 2 eV, so levels may lie further from one edge or both than is given, and one just inside the true gap may be missed."]}, "run_times": {"this_property": ["Our DFT code, r²SCAN single point (24 atoms, 48 k-points): 9 s on 16 vCPUs (AMD EPYC).", "Our DFT code, HSE06 single point with band energies (24 atoms, 3×3×3 k-mesh, bands at 3 k-points): 2.9 min on 16 vCPUs (AMD EPYC).", "Our DFT code, r²SCAN single point with band energies (24 atoms, 4×4×4 k-mesh, bands at 4 k-points): 17 s on 16 vCPUs (AMD EPYC).", "Our DFT code, r²SCAN DFPT Γ-point phonons, permittivity and Born charges with their ground state (24 atoms, 48 k-points, 48-point k-mesh for the density and further k-points of its own for the field's response): 2.4 min on 16 vCPUs (AMD EPYC).", "pydefect, finite-size charge corrections, 28 runs: 2 to 3 s each on 4 vCPUs, summing to 64 s.", "Its runs, timed or not, include those on the perfect crystal, and the semilocal search for the defect's structures."]}}